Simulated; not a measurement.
{"formula": "Mg3Pt12Si", "space_group": "P4/mmm", "property": "relaxed structure and formation energy", "method": {"name": "r²SCAN", "program": "our DFT code", "known_error": "On alloys and other crystals with few anions or none in our tests, it missed measured formation enthalpies by 0.05 eV per atom and volumes by 1.5% on average. Its competing phases and elements may have used any of our builds. Put on one zero, their energies agreed within 0.13 meV per atom in nine of ten, but about one magnetic run in fifty ended in another state."}, "notes": ["A learned potential took the relaxation's first steps, and DFT finished it. No distortion of lower symmetry was looked for, except any that an order of spins or orbitals brings, so the crystal may be unstable against one.", "The values with spin–orbit coupling rest on a further run, with no atom moved. All the others leave it out. In our tests on six compounds, our DFT code and VASP differed by 0.01 eV per atom on average in the coupling's effect on the formation energy.", "The hull is built from a list of measured and predicted phases of these elements, in the same method. Most of those were relaxed by a learned potential and then loosely by DFT, which in a few left the potential's cell as it was.", "In our tests the cohesive energies of 22 transition metals missed by 0.4 eV per atom on average, and a compound carries its elements' errors in proportion.", "The states at the Fermi level are averaged over about 0.1 eV.", "A label such as Mg1 counts that element's sites, in the structure's order.", "The formation energy is relative to hcp Mg, fcc Pt and diamond Si.", "Our list of phases has no other structure of this formula, so none was compared."], "values": {"formation_energy_eV_per_atom": -0.558, "energy_above_hull_meV_per_atom": 67, "cohesive_energy_eV_per_atom": 5.43, "band_gap_eV": 0.0, "states_at_fermi_level_per_eV_per_atom": 0.78, "unenhanced_sommerfeld_coefficient_mJ_per_K2_per_mol_of_atoms": 1.84, "density_g_per_cm3": 16.91, "volume_Å3_per_atom": 14.99, "magnetic_order": "none", "formation_energy_with_spin_orbit_eV_per_atom": -0.527, "band_gap_with_spin_orbit_eV": 0.0, "states_at_fermi_level_with_spin_orbit_per_eV_per_atom": 0.84, "dimensions_of_bonding": 3, "is_polar": false, "nearest_neighbours_Å": {"Pt–Pt": 2.72, "Pt–Si": 2.72, "Mg–Pt": 2.77}, "neighbours": {"Mg1 and Mg2": "12 Pt at 2.77 to 2.81 Å [cuboctahedron]", "Pt1, Pt3 and Pt4": "4 Mg at 2.77 to 2.78 Å and 8 Pt at 2.77 to 2.79 Å [cuboctahedron]", "Pt2": "8 Pt at 2.72 Å and 4 Si at 2.77 Å [cuboctahedron]", "Pt5": "8 Pt (2 at 2.72, 4 at 2.77 and 2 at 2.79 Å), 2 Si at 2.72 Å and 2 Mg at 2.81 Å [cuboctahedron]", "Si": "12 Pt (8 at 2.72 and 4 at 2.77 Å) [cuboctahedron]"}, "shortest_distances_of_other_pairs_Å": {"Mg–Si": 3.9, "Mg–Mg": 3.92, "Si–Si": 3.92}, "lowest_mixture_of_other_formulas": [{"formula": "MgPt3", "space_group": "Pm-3m", "share_of_atoms": 0.562, "formation_energy_eV_per_atom": -0.625, "structure_is_from": "the Materials Project"}, {"formula": "MgPt7Si2", "space_group": "I4/mmm", "share_of_atoms": 0.312, "formation_energy_eV_per_atom": -0.736, "structure_is_from": "Alexandria"}, {"formula": "MgPt7", "space_group": "Fm-3m", "share_of_atoms": 0.125, "formation_energy_eV_per_atom": -0.348, "structure_is_from": "the Materials Project"}], "energy_above_that_mixture_meV_per_atom": 67}, "structure": {"cell": {"a": 3.916, "c": 15.642}, "sites": [["Mg", "1a", 0, 0, 0], ["Mg", "2g", 0, 0, 0.2508], ["Pt", "1c", 0.5, 0.5, 0], ["Pt", "1d", 0.5, 0.5, 0.5], ["Pt", "2h", 0.5, 0.5, 0.2526], ["Pt", "4i", 0, 0.5, 0.1257], ["Pt", "4i", 0, 0.5, 0.3794], ["Si", "1b", 0, 0, 0.5]], "relaxed_in": "r²SCAN", "before_relaxation": {"source": "a calculated one from the Alexandria database", "space_group": "P4/mmm", "cell": {"a": 3.953, "c": 15.801}, "sites": [["Mg", "1a", 0, 0, 0], ["Mg", "2g", 0, 0, 0.2509], ["Pt", "1c", 0.5, 0.5, 0], ["Pt", "1d", 0.5, 0.5, 0.5], ["Pt", "2h", 0.5, 0.5, 0.2527], ["Pt", "4i", 0, 0.5, 0.1258], ["Pt", "4i", 0, 0.5, 0.3793], ["Si", "1b", 0, 0, 0.5]]}}, "notes_on_the_results": {"notes": ["No lower state came from starting with parallel or opposed spins."]}, "run_times": {"relaxation_and_ground_state": ["The learned potential PET-MAD, first guess at the structure, which DFT may not use (16 atoms): 15 s on 4 vCPUs (Intel Xeon).", "Our DFT code, r²SCAN single point, 2 runs (16 atoms): 19 s (32 k-points, spin-polarised) and 20 s (243 k-points, light settings) on 4 vCPUs (Intel Xeon).", "Our DFT code, r²SCAN single point, 13 runs (16 atoms): from 11 s to 41 s (both of those: 243 k-points, spin-polarised, light settings) on 16 vCPUs (Intel Xeon), summing to 4.4 min.", "Our DFT code, r²SCAN relaxation, 2 runs (16 atoms): 16 s (196 k-points, 5 steps) and 28 s (864 k-points, 4 steps) on 16 vCPUs (Intel Xeon).", "Our DFT code, r²SCAN single point with band energies (16 atoms, 196 k-points, bands at 111 k-points): 30 s on 16 vCPUs (Intel Xeon).", "Our DFT code, r²SCAN single point with density of states (16 atoms, 98 k-points, 784-point k-mesh for the density of states): 17 s on 16 vCPUs (Intel Xeon).", "Our DFT code, r²SCAN+SOC single point with density of states (16 atoms, 98 k-points, 784-point k-mesh for the density of states): 62 s on 16 vCPUs (Intel Xeon).", "Together these used 1.9 vCPU-hours."]}}